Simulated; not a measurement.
{"film": "amorphous In–Ga–Zn oxide (In:Ga:Zn = 3:1:2)", "defect": "an oxygen vacancy", "series": "Oxygen vacancies in amorphous In–Ga–Zn oxide (In:Ga:Zn = 3:1:2), from site to site", "method": "Plane-wave PAW DFT in our DFT code, at the one k-point (¼, ¼, ¼) and at the film's own fixed lattice. r²SCAN found the structures, with the middle of a smooth cutoff at 330 eV in the searches and then at 540 eV. HSE06, DD-PBE0 and HISS are single points at those structures, at 510 eV. DD-PBE0 has 1/ε∞ = 0.26 of exact exchange, by the film's calculated ε∞, and HISS is a double range-separated hybrid. An even number of electrons was relaxed without spin, and then tested for a lower magnetic state in r²SCAN, but in the hybrids only at saddles with a narrow gap. \"HSE06, relaxed\" is no single point, but has each structure converged again in HSE06. At each charge DFT relaxed starting structures about the site, and for a full shell that stayed there a learned potential proposed more. The lowest form at the site was taken, which needn't be the lowest in the cell. Where hops were searched, it then settled, step by step, into any lower minimum that it reaches with its electrons kept, either over less than 0.2 eV or, if that minimum is no hop away, by a way no higher than its lowest hop. Values are for the settled form unless they say otherwise. A vacancy lies at that O site of the perfect film which is left over when all O are matched to those by the least movement, so it can move while trapped electrons stay on some of the same metals. An ionised one often settles at another site, and its main level then includes that move. Annealing, which wasn't done, would let an ionised one find lower sites and the glass close up further about it, and so raise its levels. A formation energy has the Fermi level at the conduction edge, counts O from ½O₂ and H from ½H₂ at rest, and has Kumagai and Oba's correction for a charge's images. A level (q/q′) is the Fermi level at which those charges tie. Levels are counted from the same method's conduction edge in the perfect cell, with its atoms at rest, so a negative one is in the gap and a positive one in the band. That edge is at Γ, from a 2×2×2 mesh. Electrons that spread over more than a quarter of the atoms are the band's, and give no value. Atoms' shares and charges, lengths and harmonic wavenumbers are r²SCAN's. A free energy adds the ideal gas and three modes for each atom that comes or goes, and no other change in the film's vibrations or edges. To see whether the glass itself had relaxed, each full shell's form was undone, with any missing O put back in the best of up to 25 holes. A form one hop away wasn't, and may include such a gain. It's the end of one of the lowest few hops, and others may end lower. In, Ga and Zn count as bonded to O within 2.65, 2.35 and 2.5 Å, and to H within 2.45, 2.2 and 2.25. A bond to O is broken or made if it passes that by 0.15 Å on both sides. Coordinates are in Å from the O, the vacant site, the H or the middle of two H.", "film's_making": "The film is modelled by 7 cubic, periodic and stoichiometric cells of 168 atoms, with no surface and no hydrogen of their own. A learned potential cooled each from a melt, at 10 K/ps from 1,900 to 700 K, at no pressure. 1 more of this film's cells was dropped for beginning to crystallise. r²SCAN relaxed the cells to zero pressure, though a cube keeps a shear stress of about 1 GPa, and aged them: it put a vacancy (neutral, and +2) or a proton at each O, or a hydride beside each metal atom, relaxed, undid that and relaxed again, and kept any form that was over 0.04 eV lower with no O–O or metal–metal bond. A wider search can still find lower ones. A sputtered or ALD film isn't made so, and its structure may differ.", "known_errors": "At 34 sites r²SCAN's search was repeated with twice the effort and another seed. Of their 60 forms, 49 kept their energy within 0.05 eV. Seven came out lower, by up to 0.4 eV (about 30% of r²SCAN's gap), and four higher, by up to 0.75. Forms in five compositions were relaxed again in cells eight times as large, in r²SCAN at the lower cutoff and with no new search. Some bare vacancies then gave their electrons to the band, and fell by 0.4 to 1.5 eV (30% of r²SCAN's gap or more), so the small cell can hold forms that a film wouldn't. They were all three neutral ones whose filled level lay within 0.3 eV of the conduction edge, three of 13 from there to 0.7, and seven of nine at +1 within 0.6, but none of 13 deeper forms. With electrons kept at the defect, 39 levels moved by 0.05 eV (root mean square; 4% of that gap), and 81 formation energies by 0.06, but 20 others, in which more than five atoms move over 0.5 Å, by 0.18 (15%). At the same structures, 16 r²SCAN levels differed in VASP by 0.04 eV, and 40 formation energies by 0.07 (root mean squares; 3 and 5% of the gap). From each method's conduction edge, 29 levels lay on average 0.57 eV higher in r²SCAN than in the RPA with G₀W₀'s edge, and 0.40 higher in HSE06 (19 and 14% of G₀W₀'s gap). DD-PBE0's and HISS's differed from the RPA's by 2 and 5% of it (root mean squares), though their gaps are 17% wider. Where the ionised vacancy barely stays at its site, how far it settles depends on the search. ", "lab_check": "We found no measured thermodynamic level or formation energy of this defect in an amorphous film, so those and their trends with composition are unchecked. In crystalline ZnO, each method makes the vacancy deep, with no stable +1 charge, as is observed. Its filled level's depth there was 32% (1.0 eV) less than its absorption peak's energy in HSE06, which misses our bar of 0.8 eV, and 9 to 11% less in DD-PBE0 and HISS. With no bar set, 53 neutral vacancies' filled levels in amorphous InGaZnO₄ were compared with the mean optical depths of states in two sorts of transistor, which were put down to vacancies only by comparison with DFT. On average HSE06's were 17 and 31% too shallow, DD-PBE0's 36 and 13% too deep, and HISS's within 15%. HSE06's gap of amorphous InGaZnO₄ is 21% under measured ones, and DD-PBE0's and HISS's are 8 to 9% over.", "cell": {"atoms": "In36 Ga12 Zn24 O96", "side_Å": 12.97, "film's_density_g/cm³": 6.19}, "site": "cell 1, site 101 (In2Ga), an O that was chosen at random, apart from its cell's others", "that_O_in_the_perfect_film": {"its_metals_(and_how_many_O_each_has)": "Ga at 1.95 Å (5 O), In at 2.06 Å (5 O), In at 2.10 Å (6 O)", "Bader_charge_e": -1.31, "electron's_potential_energy_over_the_mean_at_O_eV": 0.41, "atoms_within_3.5_Å_xyz": "O 0.00 0.00 0.00; Ga 1.39 1.34 -0.31; In -1.43 -0.86 -1.21; In -0.42 0.43 2.01; O 1.48 1.45 1.59; O 2.39 0.45 -1.62; O -2.07 0.95 -1.95; O -1.33 2.37 1.31; O 0.48 2.89 -1.00; O -0.22 -1.32 -2.98; In -1.66 2.70 -0.78; O -1.34 -2.93 -0.81; O 1.49 -2.93 1.17"}, "cell's_gap_eV": {"r²SCAN": 0.98, "HSE06": 2.08, "DD-PBE0": 2.86, "HISS": 2.97, "HSE06, relaxed": 2.13}, "calculated_static_permittivity_in_the_correction": 13.9, "charges": [{"charge": "+2", "starting_structures": "29, of which 6 went to another place or bonding", "has_settled_at_another_O_site": {"its_metals_(and_how_many_O_each_has)": "Ga at 1.90 Å (5 O), Zn at 2.08 Å (4 O), In at 2.20 Å (6 O), In at 2.22 Å (6 O)", "Bader_charge_e": -1.31, "electron's_potential_energy_over_the_mean_at_O_eV": 0.38}, "from_the_chosen_site_Å": 2.61, "film's_change": {"furthest_move": "O by 2.38 Å", "move_over_0.5_Å": "6 O, 1 Zn and 1 In", "bonds_broken": "2 In–O, 1 Ga–O and 3 Zn–O", "bonds_made": "5 In–O and 4 Zn–O"}, "atoms_within_3.5_Å_xyz": "O 1.33 0.83 -1.56; In -1.21 1.84 0.86; O -1.29 -1.34 -1.51; Ga -0.13 -0.18 -2.39; O 0.94 1.91 1.13; In -2.00 -1.34 0.46; O -1.52 0.12 1.94; Zn 2.33 0.92 0.21; O -2.76 0.96 -0.36; O -0.57 -2.38 1.72; Zn -0.22 -0.92 2.99; O -0.98 1.49 -2.71; Zn 0.59 2.71 -1.87", "formation_energy_eV": {"r²SCAN": 1.72, "HSE06": 2.01, "DD-PBE0": 2.72, "HISS": 3.18, "HSE06, relaxed": 2.07}, "of_which_the_images'_correction_in_r²SCAN_eV": 0.36, "formation_energy_at_the_chosen_site,_before_it_settles_eV": {"r²SCAN": 2.93, "HSE06": 3.07, "DD-PBE0": 3.77, "HISS": 4.07, "HSE06, relaxed": 3.11}}, {"charge": "+1", "starting_structures": "4, of which 1 gave electrons to the conduction band", "trapped_electrons": {"of_the_highest_filled_level": "In with 4 O has 20% (and gains 0.37 e), In with 5 O has 15% (and gains 0.26 e)", "closest_of_those_metals": "In–In at 3.39 Å, against 3.61 in the perfect film"}, "film's_change": {"furthest_move": "Zn by 0.41 Å", "bonds_broken": "1 Zn–O", "bonds_made": "1 Zn–O"}, "trapped_electrons'_Kohn–Sham_level_eV": {"r²SCAN": -0.3, "HSE06": -0.79, "DD-PBE0": -1.51, "HISS": -1.32, "HSE06, relaxed": -0.82}, "formation_energy_eV": {"r²SCAN": 3.1, "HSE06": 3.13, "DD-PBE0": 3.5, "HISS": 3.82, "HSE06, relaxed": 3.17}, "of_which_the_images'_correction_in_r²SCAN_eV": 0.1}, {"charge": "0", "starting_structures": "27, of which 3 gave electrons to the conduction band", "trapped_electrons": {"of_the_highest_filled_level": "In with 4 O has 20% (and gains 0.62 e), In with 5 O has 16% (and gains 0.46 e)", "closest_of_those_metals": "In–In at 2.96 Å, against 3.61 in the perfect film"}, "film's_change": {"furthest_move": "In by 0.45 Å", "bonds_made": "1 Zn–O"}, "atoms_within_3.5_Å_xyz": "In -1.19 -0.82 -0.83; In -0.46 0.27 1.82; Ga 1.62 1.57 -0.40; O 1.37 1.33 1.39; O 2.24 0.35 -1.59; O -1.87 0.91 -1.85; O -1.32 2.31 1.25; O -0.20 -1.36 -2.80; O 0.52 2.95 -1.05; In -1.65 2.73 -0.80; O -1.34 -2.97 -0.76; O 0.55 -1.02 3.30; O 1.48 -2.94 1.18", "trapped_electrons'_Kohn–Sham_level_eV": {"r²SCAN": -0.27, "HSE06": -0.79, "DD-PBE0": -1.5, "HISS": -1.25, "HSE06, relaxed": -0.88}, "formation_energy_eV": {"r²SCAN": 3.14, "HSE06": 2.93, "DD-PBE0": 2.96, "HISS": 3.33, "HSE06, relaxed": 2.93}}], "level_(+2/0)_from_the_conduction_edge_eV": {"r²SCAN": 0.71, "HSE06": 0.46, "DD-PBE0": 0.12, "HISS": 0.07, "HSE06, relaxed": 0.43}, "stable_charge_at_the_conduction_edge,_before_any_hop": {"r²SCAN": "+2", "HSE06": "+2", "DD-PBE0": "+2", "HISS": "+2", "HSE06, relaxed": "+2"}, "those_methods_agree_on_it": true, "levels_with_every_charge_at_the_chosen_site_eV": {"(+2/0)": {"r²SCAN": 0.1, "HSE06": -0.07, "DD-PBE0": -0.4, "HISS": -0.37, "HSE06, relaxed": -0.09}, "(+2/+1)": {"r²SCAN": 0.17, "HSE06": 0.06, "DD-PBE0": -0.27, "HISS": -0.25, "HSE06, relaxed": 0.05}, "(+1/0)": {"r²SCAN": 0.04, "HSE06": -0.2, "DD-PBE0": -0.53, "HISS": -0.49, "HSE06, relaxed": -0.24}}, "correlation_energy_U_there,_the_second_electron's_level_less_the_first's_eV": {"r²SCAN": -0.13, "HSE06": -0.26, "DD-PBE0": -0.26, "HISS": -0.25, "HSE06, relaxed": -0.29}, "notes": ["At charge +2, it settled further once its search was pooled with another in this cell.", "At charge +1, in r²SCAN, the highest filled level lies over the conduction edge or within 0.6 eV of it, so in a larger cell the band may take its electrons.", "At charge 0, in r²SCAN, the highest filled level lies over the conduction edge or within 0.3 eV of it, so in a larger cell the band may take its electrons."], "note_on_the_runs": "A run of rough relaxations has up to four, with the time of all and the steps of the longest.", "run_times": ["rough r²SCAN relaxations of a search, in our DFT code, 21 runs (167 to 168 atoms): 82 to 501 s each on 8 vCPUs (AMD EPYC).", "relaxations with a learned potential, and not DFT, 2 runs (167 atoms): 7 to 9 s each on one shared H100.", "rough r²SCAN relaxations of a search, in our DFT code, 8 runs (167 to 168 atoms): 164 to 1,507 s each on 4 vCPUs (AMD EPYC, AMD EPYC 9755, Intel Xeon).", "r²SCAN relaxation and single point, in our DFT code, 5 runs (167 to 168 atoms): 216 to 465 s each on 8 vCPUs (AMD EPYC, AMD EPYC 9755).", "single points in HSE06, DD-PBE0, HISS, with the search for lower states, in our DFT code (167 atoms): 47 s on one H100.", "HSE06 relaxation and single point, in our DFT code, 2 runs (167 atoms): 24 to 65 s each on one H100.", "single points in HSE06, DD-PBE0, HISS, with the search for lower states, in our DFT code, 4 runs (167 to 168 atoms): 37 to 150 s each on one H200.", "HSE06 relaxation and single point, in our DFT code, 3 runs (167 to 168 atoms): 21 to 24 s each on one H200.", "the molecule O₂ in each method, in our DFT code (2 atoms): 46 s on one H200.", "r²SCAN force constants by finite differences, in our DFT code (168 atoms): 246 s on 8 vCPUs (AMD EPYC).", "rough r²SCAN relaxations of a search, in our DFT code (168 atoms): 13 s on one H200.", "r²SCAN relaxation and single point, in our DFT code (168 atoms): 13 s on one H200.", "single points in r²SCAN, HSE06, DD-PBE0, HISS, with the search for lower states, in our DFT code (168 atoms): 118 s on one H200.", "single points in HSE06, with the search for lower states, in our DFT code (168 atoms): 37 s on one H200."]}